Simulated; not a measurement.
{"series": "A molecule breaks one of a surface atom's bonds (the etchant: X₂; the proton's relay: none; the surface: Si(100)-(2×1), with one H on each dimer atom; the site: 1; the bond: to *Si (a back bond); the atom's end groups: X₃; the atom's bonds to the solid: 1; the earlier steps: 2 × HX)", "what_changes": "the halogen X", "about": "These values are gathered from the members' own records, and the series may have further members that aren't given here. A pair of members is compared in the methods that have both. The methods disagree on it if two put it in opposite orders, each by more than any stated margin, and it's otherwise too close to tell if one is within that margin. Signs are counted likewise. A percentage is null where the mean size is within the margin. Agreement between methods doesn't show that they're right.", "quantities": [{"quantity": "the reaction energy, in eV", "methods_and_checks": ["Plane-wave PAW DFT on slabs in VASP 6.6.1, with no zero-point terms. A learned potential proposed the structures, r²SCAN+rVV10 converged them, and any other method is a single point on those. Where 17 saddles from the same search were set against experiments, mostly for small molecules on silicon and metals, r²SCAN+rVV10's energy from the gas was off by 0.38 eV on average (70% of their mean size), and too low in 16. Against seven measured activation energies of eliminations from silanes, halodisilanes and germanes in the gas, r²SCAN+rVV10 with zero-point terms was off by 0.18 eV on average (8%), and missed our mark on the changes between like reactions (0.28 eV off, or about 100% of their mean size). On those molecules ωB97M-V (7%) and CCSD(T) (5%) met our marks. The highest step of one atom's removal didn't predict the measured activation energies of eight whole etches of Si and SiO₂, and missed our mark. Three of those, all by halogens or their atoms, had a stage for which no path to a stable product was found, and the other five were off by 0.8 eV on average (about 80%). These checks, and any counts of repeated searches, are from calculations in our DFT code, another code. The quickest 26 of 28 steps that were searched afresh in both codes had the same sort of outcome, though in one a search found only a part of the path. Their r²SCAN+rVV10 barriers and other energies differed by a mean 0.018 eV (under 2%), and by at most 0.05 eV but for two reaction energies (0.13 and 0.28 eV), whose searches probably found different products. The other 2 weren't compared. RPBE has no dispersion term, so can put a state that dispersion binds, as it does a large adsorbed molecule, far too high. The methods' agreement is therefore also counted without it."], "members": [{"member": "Br", "note": "Its own record lists a doubt. A search for the etchant's first reaction there has a record of its own. Earlier steps left its group in a pit, and the value includes the relief of any strain there.", "r²SCAN+rVV10": -2.5, "HSE06-D3(BJ)": -2.17, "rev-vdW-DF2": -2.17, "RPBE": -2.96}, {"member": "I", "note": "Its own record lists a doubt. A search for the etchant's first reaction there has a record of its own. Earlier steps left its group in a pit, and the value includes the relief of any strain there.", "r²SCAN+rVV10": -1.52, "HSE06-D3(BJ)": -1.17, "rev-vdW-DF2": -1.26, "RPBE": -2.16}], "agreement": {"margin": 0.03, "all methods but RPBE": {"on_each_member's_sign": {"agree": 2, "disagree": 0}, "on_each_pair's_order": {"agree": 1, "disagree": 0}}, "all methods": {"on_each_member's_sign": {"agree": 2, "disagree": 0}, "on_each_pair's_order": {"agree": 1, "disagree": 0}}, "HSE06-D3(BJ) against r²SCAN+rVV10": {"on_each_member's_sign": {"agree": 2, "disagree": 0}, "on_each_pair's_order": {"agree": 1, "disagree": 0}, "mean_difference": 0.34, "mean_absolute_difference_as_percent_of_the_mean_size": 16.9, "mean_absolute_difference_in_changes_between_members_as_percent_of_their_mean_size": 2.0}, "rev-vdW-DF2 against r²SCAN+rVV10": {"on_each_member's_sign": {"agree": 2, "disagree": 0}, "on_each_pair's_order": {"agree": 1, "disagree": 0}, "mean_difference": 0.295, "mean_absolute_difference_as_percent_of_the_mean_size": 14.7, "mean_absolute_difference_in_changes_between_members_as_percent_of_their_mean_size": 7.1}, "RPBE against r²SCAN+rVV10": {"on_each_member's_sign": {"agree": 2, "disagree": 0}, "on_each_pair's_order": {"agree": 1, "disagree": 0}, "mean_difference": -0.55, "mean_absolute_difference_as_percent_of_the_mean_size": 27.4, "mean_absolute_difference_in_changes_between_members_as_percent_of_their_mean_size": 18.4}}}]}